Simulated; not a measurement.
{"formula": "C8H8Ag2N6O11Zn", "space_group": "P-1", "property": "refractive index and optical absorption", "method": {"name": "r²SCAN+rVV10 by independent particles, moved to HSE06's gap, without excitons, local fields, phonons or spin–orbit coupling", "program": "dft", "known_error": "In our tests on 54 crystals with direct gaps over 1.2 eV, it missed the refractive index measured below the gap by 3% on average, while Abbe numbers were about a quarter too high, and absorption near the edge was often only half the measured."}, "notes": ["Local fields would lower the index and the absorption most for light polarised perpendicular to its layers. In our tests on four layered semiconductors, that index less the one within the layers was 0.2 to 0.6 too high, so a large birefringence may be half the real one, and a small one many times too small or of the wrong sign.", "The onsets share the error of HSE06's gap. In our tests on 80 compounds of Cu or Ag, HSE06 missed the measured gap by 0.35 eV on average, and was usually too narrow.", "Coordinates of k are in the reciprocal axes of the conventional cell.", "The remaining notes are on the crystal's structure and ground state.", "r²SCAN+rVV10 puts Cu's and Ag's filled d levels too high, so such a compound's gap is typically 0.6 to 1.1 eV too narrow, and can close."], "values": {"refractive_index_at_long_wavelengths": 1.77, "electronic_permittivity": 3.12, "refractive_index_at_589_nm": 1.8, "refractive_index_at_589_nm_by_polarisation": {"at 38° from a": 1.7, "at 45° from b": 1.76, "at 47° from c": 1.93}, "birefringence_at_long_wavelengths": 0.217, "birefringence_at_589_nm": 0.235, "abbe_number": 32, "onset_of_direct_absorption_at_1_per_μm_eV": 4.1, "onset_above_band_gap_eV": 0.3, "onset_of_direct_absorption_at_10_per_μm_eV": 5.25, "direct_absorption_at_589_nm_per_μm": 0, "efficiency_of_an_ideal_solar_cell_0.5_μm_thick_by_direct_absorption_percent": 0.0}, "structure": {"cell": {"a": 6.107, "b": 8.546, "c": 14.314, "alpha": 75.07, "beta": 89.92, "gamma": 89.53}, "sites": [["Ag", "2i", 0.1252, 0.07, 0.3923], ["Ag", "2i", 0.2087, 0.4872, 0.7592], ["Zn", "2i", 0.0411, 0.9422, 0.145], ["C", "2i", 0.1711, 0.2802, 0.0652], ["C", "2i", 0.1922, 0.2582, 0.1695], ["C", "2i", 0.2114, 0.4064, 0.984], ["C", "2i", 0.2888, 0.5731, 0.9766], ["C", "2i", 0.3728, 0.4794, 0.3901], ["C", "2i", 0.3835, 0.1566, 0.5868], ["C", "2i", 0.4625, 0.7859, 0.4949], ["C", "2i", 0.4702, 0.6549, 0.5767], ["O", "2i", 0.0436, 0.7653, 0.2686], ["O", "2i", 0.1516, 0.1226, 0.2234], ["O", "2i", 0.1902, 0.4755, 0.4382], ["O", "2i", 0.2009, 0.2326, 0.5808], ["O", "2i", 0.2485, 0.3789, 0.2027], ["O", "2i", 0.2803, 0.9855, 0.8273], ["O", "2i", 0.3136, 0.6666, 0.8951], ["O", "2i", 0.3246, 0.606, 0.0572], ["O", "2i", 0.3578, 0.8809, 0.1138], ["O", "2i", 0.4144, 0.5934, 0.32], ["O", "2i", 0.4402, 0.0391, 0.6536], ["N", "2i", 0.0924, 0.1566, 0.034], ["N", "2i", 0.0877, 0.2013, 0.9391], ["N", "2i", 0.1595, 0.3519, 0.9069], ["N", "2i", 0.1662, 0.7857, 0.5783], ["N", "2i", 0.2714, 0.8624, 0.4984], ["N", "2i", 0.283, 0.66, 0.6262], ["H", "2i", 0.0418, 0.229, 0.6733], ["H", "2i", 0.1858, 0.7112, 0.2893], ["H", "2i", 0.1839, 0.3747, 0.497], ["H", "2i", 0.3007, 0.868, 0.8571], ["H", "2i", 0.3255, 0.0035, 0.7578], ["H", "2i", 0.378, 0.7851, 0.0892], ["H", "2i", 0.4975, 0.9187, 0.1333], ["H", "2i", 0.2833, 0.4791, 0.1443]], "relaxed_in": "r²SCAN+rVV10", "starting_structure": "a measured one from the Crystallography Open Database"}, "ground_state": {"method": "r²SCAN+rVV10", "program": "dft", "energy_above_hull_meV_per_atom": 183, "magnetic_order": "none"}, "notes_on_the_results": {"notes": ["Every transition is moved up by 1.25 eV, which makes the least direct gap 3.85 eV, as in HSE06. The band gap in HSE06 is 3.80 eV, and without phonons nothing is absorbed between the two.", "The transition across r²SCAN+rVV10's least direct gap, at a point near k = (0.12, −0.46, 0.22), is forbidden or nearly so: its Kane energy 2|p|²/m is under 0.01 eV. The first transition at that point whose mean Kane energy is 1 eV or more lies 2.43 eV higher.", "Some polarisation reaches 1 per μm at 4.07 eV, and each has done so by 4.19 eV. But they don't all reach it at once until 4.64 eV.", "Up to 11 eV, the mean ε₂, smoothed by 0.1 eV, has peaks of 2.3 at 5.6 eV, 3.6 at 6.3 eV, 2.7 at 7.1 eV and 2.1 at 9.3 eV."]}, "run_times": {"this_property": ["HSE06 single point with band energies (72 atoms, 12 k-points, bands at 5 k-points): 54 s on 32 vCPUs (AMD EPYC).", "r²SCAN+rVV10 single point with independent-particle optics (72 atoms, 30 k-points, 360 bands, k·p interpolation between the k-points): 79 s on 16 vCPUs (AMD EPYC).", "r²SCAN+rVV10 single point with independent-particle optics (72 atoms, 30 k-points, 1 k-point for the optics, 101 empty bands): 63 s on 16 vCPUs (AMD EPYC).", "Together these used 67 vCPU-minutes."]}}